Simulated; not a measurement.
{"formula": "ZnGeAs2", "space_group": "I-42d", "property": "lattice thermal conductivity", "of": {"temperature_K": 300}, "method": {"name": "the phonons' Boltzmann equation with three-phonon, four-phonon and isotope scattering, and wave-like tunnelling between branches, on forces from r²SCAN", "program": "The DFT code, phono3py 4.13 and FourPhonon 1.3, with our own scripts for the force constants", "known_error": "In our test of r²SCAN near 300 K on 44 crystals that are bonded in three dimensions, it lay typically 13% above single crystals' measured values and 50% above polycrystals', and one in ten was off by a factor of 2."}, "notes": ["The crystal is taken as perfectly ordered, and any mixing of its elements on one kind of site, as in a solid solution, would usually lower the conductivity, and greatly if their masses differ widely.", "The conductivity is a mean over directions, for the perfect lattice as it is at 0 K, whether or not that survives to this temperature.", "The force constants were fitted to the forces in 140 randomly displaced supercells, with Born charges found by perturbation theory with r²SCAN.", "The strongest bonds set the cubic forces' share, which says little of a loosely held atom.", "The carriers' medians are weighted by the heat that each mode carries, and that of the free path needn't be the product of the other two. These medians follow whichever modes still carry the heat, so more scattering can raise them.", "Branches are counted from the lowest at each wavevector.", "The phonons' mesh has 1,210 wavevectors, and a listed mode's share of the heat is that of all its equivalent wavevectors together. The modes nearest Γ also stand for the longer waves that the mesh misses, so their shares, and those of the lowest frequencies, depend on the mesh.", "Tunnelling between branches is in the conductivity, and is left out of the shares of the heat and of the medians. Tunnelling isn't calculated again for any figure in grains, with one isotope or without four-phonon scattering.", "The grains' walls are taken to scatter every phonon.", "Wavevectors q are in the reciprocal axes of the conventional cell."], "caution": "The crystal's structure or ground state is in some doubt; see the notes after the results.", "structure": {"cell": {"a": 5.672, "c": 11.203}, "sites": [["Zn", "4a", 0, 0, 0], ["Ge", "4b", 0, 0, 0.5], ["As", "8d", 0.2509, 0.25, 0.125]], "relaxed_in": "r²SCAN", "starting_structure": "a measured one from the Crystallography Open Database"}, "values": {"conductivity_W_per_m_K": 20, "conductivity_by_axis_W_per_m_K": {"a": 19, "b": 19, "c": 20}, "isotopically_pure_conductivity_W_per_m_K": 20, "conductivity_in_100_nm_grains_W_per_m_K": 7.9, "lattice_thermal_diffusivity_mm2_per_s": 11, "isochoric_heat_capacity_MJ_per_m3_K": 1.72, "heat_carriers": {"median_free_path_nm": 210, "median_speed_km_per_s": 2.6, "median_lifetime_ps": 70, "percent_of_heat_capacity_that_carries_half_the_heat": 0.87}, "frequency_below_which_heat_is_carried_cm-1": {"50%": 46, "90%": 111}, "percent_of_heat_by_frequency_cm-1": {"0 to 20": 13, "20 to 40": 33, "40 to 60": 20, "60 to 80": 12, "80 to 100": 9, "100 to 120": 5, "120 to 140": 3, "140 to 160": 2, "over 160": 4}, "percent_of_heat_by_branch": {"1": 28, "2": 24, "3": 23, "4": 2, "5": 3, "6": 4, "7 to 24": 16}, "modes_that_carry_the_most_heat": [{"branch": 3, "at": "q = (1/11, 0, 0)", "equivalent_wavevectors": 4, "frequency_cm-1": 24, "speed_km_per_s": 4.5, "lifetime_ps": 370, "percent_of_heat": 5.1}, {"branch": 1, "at": "q = (1/11, 0, 1/5)", "equivalent_wavevectors": 8, "frequency_cm-1": 19, "speed_km_per_s": 2.3, "lifetime_ps": 570, "percent_of_heat": 3.8}, {"branch": 3, "at": "q = (1/11, 0, 1/5)", "equivalent_wavevectors": 8, "frequency_cm-1": 40, "speed_km_per_s": 4.8, "lifetime_ps": 130, "percent_of_heat": 3.6}, {"branch": 3, "at": "q = (0, 0, 1/5)", "equivalent_wavevectors": 2, "frequency_cm-1": 27, "speed_km_per_s": 4.5, "lifetime_ps": 390, "percent_of_heat": 3.2}, {"branch": 2, "at": "q = (1/11, 0, 0)", "equivalent_wavevectors": 4, "frequency_cm-1": 17, "speed_km_per_s": 3.0, "lifetime_ps": 390, "percent_of_heat": 2.5}, {"branch": 2, "at": "q = (1/11, 0, 1/5)", "equivalent_wavevectors": 8, "frequency_cm-1": 26, "speed_km_per_s": 3.1, "lifetime_ps": 180, "percent_of_heat": 2.2}, {"branch": 1, "at": "q = (1/11, 0, 0)", "equivalent_wavevectors": 4, "frequency_cm-1": 16, "speed_km_per_s": 3.1, "lifetime_ps": 340, "percent_of_heat": 2.2}, {"branch": 2, "at": "q = (1/11, 1/11, 1/5)", "equivalent_wavevectors": 8, "frequency_cm-1": 25, "speed_km_per_s": 2.4, "lifetime_ps": 280, "percent_of_heat": 1.9}], "heat_capacity_weighted_anharmonic_linewidth_percent_of_frequency": 0.69, "cubic_forces_at_classical_thermal_displacements_percent_of_harmonic": 17, "four_phonon_percent_of_heat_carrying_phonons_scattering": 9, "tunnelling_percent_of_conductivity": 1}, "measured": ["Measured: thermal conductivity 10.5 W/(m K) (298 K).", "Measured: thermal conductivity 0.11 W/(cm K) (300 K).", "Measured: thermal conductivity 0.11 W/(cm K), or 11 W/(m K) (300 K).", "Measured: thermal conductivity 11.3 W/(m K) (298 K).", "Measured: thermal conductivity 0.114 W/(cm K), or 11.4 W/(m K) (chalcopyrite).", "Measured: thermal conductivity 11 W/(m K) (300 K)."], "ground_state": {"method": "r²SCAN", "program": "dft", "energy_above_hull_meV_per_atom": 0, "magnetic_order": "none"}, "notes_on_the_results": {"notes": ["The conductivity would be 10% higher without four-phonon scattering, and 1% lower in the relaxation-time approximation.", "Our own correction for the longest sound waves, which phono3py's mesh samples poorly, gives 13% of the conductivity.", "A separate calculation of its harmonic spectrum, by frozen waves, found no imaginary mode at its own wavevectors.", "The remaining notes are on the crystal's structure and ground state.", "Only estimates put some other structures of this formula higher, so one may still be lower. They rest partly on a stored DFT result in the DFT code's r²SCAN+rVV10, shifted by a fit to the scale of the DFT code's r²SCAN, and partly on a structure that a learned potential relaxed, and DFT didn't.", "At its size, the gap in r²SCAN is typically 20 to 40% too narrow, by our tests, and can be under half the real one."]}, "run_times": {"this_property": ["Drawing of randomly displaced supercells: 1 s on 4 vCPUs (Intel Xeon).", "r²SCAN single point, 54 runs: from 10 s (24 atoms, 32 k-points) to 50 s (40 atoms, 12 k-points) on 16 vCPUs, summing to 16 min.", "r²SCAN single point, 90 runs: from 19 s (24 atoms, 12 k-points) to 1.9 min (32 atoms, 12 k-points) on 4 vCPUs, summing to 80 min.", "r²SCAN DFPT permittivity and Born charges with their ground state (8 atoms, 200 k-points, 4,320-point k-mesh for the field's response in a reduced basis): 23 min on 32 vCPUs (Intel Xeon).", "phono3py and FourPhonon, phonon Boltzmann transport with three-phonon scattering and randomly sampled four-phonon processes, after a fit of force constants to given forces (8 atoms, 1,210 three-phonon q-points): 3.9 min on 16 vCPUs (AMD EPYC).", "Together these used 23 vCPU-hours."]}}